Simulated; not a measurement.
{"material": "amorphous Si₀.₈Ge₀.₂O₁.₇₁N₀.₁₉ on 4H-SiC", "family": "amorphous insulators on GaN and silicon carbide", "design": {"channel": "4H-SiC", "host": "Si", "guest": "Ge", "share": 0.2, "nitrogen": 0.1}, "what": "one cell of amorphous Si₀.₈Ge₀.₂O₁.₇₁N₀.₁₉", "formula": "Ge8N8O68Si32", "method": "Quenched from the melt with the learned potential PET-MAD, which also gave the vibrations, and relaxed with its cell in r²SCAN (our DFT code). The gap with vibrations is from one snapshot, so its difference from the gap at rest is noisy. A gap is at Γ. It passes over one filled level for every 20 anions, and up to as many empty ones that are spread over fewer than ten atoms. The optical permittivity is from r²SCAN in VASP.", "check_against_measurements": {"summary": "Barriers for holes were compared with 18 photoemission values from three groups, mostly of simple oxides on GaN. A change of insulator within one group's values was 0.63 eV off, against 1.03 eV for predicting no change, but among the metal oxides alone it was hardly better than predicting no change. Barriers for electrons failed the same check (1.6 eV off, no better than no change), and oxynitrides, the interface's own dipole and the other properties are unchecked.", "properties": {"barrier for holes": {"bar": "missed, with an error in a change of 0.63 eV, where 0.5 was allowed and predicting no change gives 1.03", "least_change_taken_as_resolved": "0.65 eV"}}, "failed": {"barrier for electrons": "an error in a change of 1.63 eV, against a bar of 0.50 and 1.60 for predicting no change"}}, "known_limit": "Against 12 measured cases on GaN and SiC, ten of this method's conduction edges were within about 0.8 eV, as often high as low. MgO's was about 3 eV too low, and that of an oxide of Al and Ti 1.5 eV too high. So a change in the barrier for electrons between insulators was no better than predicting none.", "caveats": ["By our own rule, a cell is partly crystallised if its cations' strongest Bragg peak is over half a perfect crystal's. Glassy ones have 0.15 to 0.4 of it, and some lie between.", "The hybrid's gaps of these glasses can miss those of real films by about 2 eV either way. Silica's is 9.9 eV against a measured 8.9 (Afanas'ev and Stesmans, 2000), and MgO's barriers on GaN are 2.3 eV for holes and 0.1 for electrons, against a measured 1.2 and 2.8 (Supardan and colleagues, 2019)."], "quench_ps": 13.8, "partly_crystallised": false, "density_g_cm3": 2.612, "optical_permittivity_zz": 2.381, "gap_ev": {"r2scan": 5.01, "hse06": 6.173, "dielectric_dependent_pbe0": 8.665, "dielectric_dependent_pbe0_with_vibrations": 8.192}, "cations": {"Ge": {"anions_around": 3.375, "median_bond_angstrom": 1.747}, "Si": {"anions_around": 4.0, "median_bond_angstrom": 1.629}}, "largest_force_left_ev_angstrom": 0.054, "structure_from_learned_potential": {"lattice_angstrom": [[11.953, 0.0, 0.0], [0.0, 11.953, 0.0], [0.0, 0.0, 11.953]], "sites_fractional": [["Ge", 0.5235, 0.6712, 0.9861], ["O", 0.3582, 0.2075, 0.9613], ["O", 0.006, 0.5598, 0.2749], ["O", 0.6295, 0.5437, 0.0082], ["O", 0.8002, 0.7064, 0.4836], ["O", 0.3265, 0.894, 0.87], ["Si", 0.8865, 0.5091, 0.2254], ["Ge", 0.3435, 0.1808, 0.4281], ["O", 0.3483, 0.6379, 0.5007], ["Si", 0.8866, 0.0624, 0.0892], ["O", 0.219, 0.2006, 0.7837], ["O", 0.1225, 0.4268, 0.6553], ["Si", 0.3021, 0.2781, 0.86], ["Si", 0.4861, 0.9933, 0.1066], ["O", 0.1355, 0.0377, 0.1513], ["O", 0.5398, 0.6905, 0.135], ["O", 0.822, 0.5651, 0.892], ["Si", 0.3067, 0.8469, 0.9968], ["O", 0.484, 0.8185, 0.541], ["O", 0.5009, 0.9956, 0.415], ["Si", 0.5373, 0.7758, 0.2354], ["Ge", 0.8085, 0.5536, 0.7498], ["O", 0.0855, 0.081, 0.3678], ["O", 0.2834, 0.9191, 0.4472], ["Ge", 0.455, 0.2421, 0.0659], ["Si", 0.3864, 0.6422, 0.6326], ["O", 0.128, 0.0761, 0.9272], ["N", 0.7086, 0.4755, 0.6692], ["O", 0.9373, 0.8084, 0.6071], ["O", 0.5594, 0.3649, 0.3595], ["O", 0.6911, 0.096, 0.4353], ["O", 0.0391, 0.3872, 0.0526], ["O", 0.3656, 0.9432, 0.0765], ["O", 0.1115, 0.263, 0.4994], ["Si", 0.3693, 0.8621, 0.7494], ["Si", 0.3827, 0.4032, 0.6556], ["O", 0.2139, 0.6407, 0.3267], ["O", 0.1353, 0.4702, 0.4385], ["O", 0.007, 0.1189, 0.7396], ["Si", 0.1647, 0.3816, 0.5355], ["Si", 0.0933, 0.389, 0.9281], ["O", 0.7654, 0.0133, 0.0573], ["Si", 0.0546, 0.1005, 0.2392], ["O", 0.3182, 0.9541, 0.663], ["N", 0.5334, 0.6475, 0.6547], ["O", 0.8433, 0.2669, 0.6748], ["Si", 0.5522, 0.323, 0.4893], ["Ge", 0.42, 0.8741, 0.4243], ["O", 0.6929, 0.9664, 0.8297], ["O", 0.7625, 0.3725, 0.9611], ["Ge", 0.7857, 0.2041, 0.4111], ["Si", 0.6753, 0.2824, 0.9103], ["Si", 0.0965, 0.1644, 0.8307], ["Si", 0.5648, 0.7899, 0.6446], ["O", 0.6508, 0.2949, 0.7756], ["Si", 0.6849, 0.0329, 0.9478], ["N", 0.695, 0.8523, 0.6279], ["O", 0.2956, 0.3515, 0.5629], ["Si", 0.9005, 0.1435, 0.6612], ["Si", 0.8083, 0.7671, 0.6037], ["Si", 0.6954, 0.9799, 0.6942], ["O", 0.4081, 0.5363, 0.3068], ["Si", 0.0528, 0.738, 0.5854], ["O", 0.047, 0.6712, 0.467], ["O", 0.0371, 0.2792, 0.8715], ["O", 0.1714, 0.8713, 0.0141], ["O", 0.6476, 0.7504, 0.3149], ["O", 0.5957, 0.0487, 0.6286], ["O", 0.5609, 0.0073, 0.9933], ["N", 0.4189, 0.7637, 0.3205], ["N", 0.5057, 0.4197, 0.5843], ["O", 0.8979, 0.3724, 0.2183], ["O", 0.3528, 0.725, 0.0157], ["O", 0.0698, 0.5022, 0.8573], ["O", 0.1463, 0.833, 0.5892], ["O", 0.5637, 0.2859, 0.9821], ["Si", 0.0766, 0.1337, 0.4908], ["O", 0.3891, 0.3305, 0.7697], ["O", 0.5061, 0.8566, 0.7483], ["Si", 0.2238, 0.9398, 0.5675], ["Si", 0.7233, 0.3329, 0.6685], ["O", 0.9699, 0.9779, 0.023], ["O", 0.9248, 0.0555, 0.2215], ["O", 0.7909, 0.6902, 0.7125], ["O", 0.8407, 0.5392, 0.1012], ["O", 0.6832, 0.2978, 0.5377], ["O", 0.545, 0.9081, 0.1957], ["O", 0.4736, 0.1238, 0.1521], ["O", 0.0621, 0.2333, 0.213], ["O", 0.1492, 0.0528, 0.5693], ["O", 0.4346, 0.363, 0.1447], ["O", 0.6238, 0.5617, 0.4671], ["O", 0.228, 0.3731, 0.9241], ["O", 0.8108, 0.0458, 0.6707], ["Si", 0.0547, 0.5218, 0.7237], ["Si", 0.9735, 0.2983, 0.1328], ["O", 0.7902, 0.5447, 0.3134], ["N", 0.4881, 0.1983, 0.494], ["O", 0.3285, 0.7402, 0.704], ["N", 0.7715, 0.7786, 0.0077], ["Si", 0.7561, 0.507, 0.9967], ["O", 0.7243, 0.1577, 0.916], ["Si", 0.5686, 0.0801, 0.4975], ["Si", 0.5967, 0.533, 0.5975], ["Si", 0.0983, 0.5856, 0.3739], ["Ge", 0.7132, 0.6429, 0.3866], ["N", 0.8061, 0.7761, 0.0921], ["O", 0.9438, 0.1346, 0.5301], ["O", 0.9066, 0.1976, 0.0659], ["O", 0.3419, 0.5274, 0.6893], ["Ge", 0.4321, 0.3944, 0.2869], ["O", 0.9274, 0.4961, 0.6902], ["O", 0.0824, 0.6485, 0.6844], ["Si", 0.3462, 0.643, 0.3627], ["Si", 0.1057, 0.987, 0.0272], ["O", 0.3316, 0.3065, 0.3434]]}, "structure_after_r2scan": {"lattice_angstrom": [[12.196, 0.157, -0.431], [0.157, 11.882, -0.193], [-0.431, -0.193, 11.776]], "sites_fractional": [["Ge", 0.5448, 0.7004, 0.9871], ["O", 0.367, 0.1921, 0.9433], ["O", 0.9939, 0.5675, 0.2765], ["O", 0.6344, 0.5643, 0.9673], ["O", 0.7971, 0.6769, 0.5016], ["O", 0.337, 0.907, 0.8614], ["Si", 0.879, 0.51, 0.2246], ["Ge", 0.3235, 0.189, 0.4306], ["O", 0.3492, 0.6356, 0.4928], ["Si", 0.9013, 0.062, 0.0669], ["O", 0.2114, 0.1951, 0.7724], ["O", 0.1349, 0.4403, 0.6592], ["Si", 0.2998, 0.2707, 0.8508], ["Si", 0.5013, 0.9861, 0.1056], ["O", 0.1441, 0.0351, 0.1565], ["O", 0.5468, 0.6741, 0.14], ["O", 0.8403, 0.5362, 0.8933], ["Si", 0.3204, 0.8573, 0.9864], ["O", 0.484, 0.8215, 0.5317], ["O", 0.4658, 0.9964, 0.403], ["Si", 0.5315, 0.7639, 0.2403], ["Ge", 0.82, 0.5466, 0.7488], ["O", 0.0807, 0.0886, 0.3682], ["O", 0.2641, 0.9019, 0.4446], ["Ge", 0.4613, 0.2394, 0.052], ["Si", 0.3922, 0.6427, 0.6273], ["O", 0.138, 0.0953, 0.9374], ["N", 0.7117, 0.4681, 0.673], ["O", 0.9307, 0.809, 0.6094], ["O", 0.5432, 0.3505, 0.3599], ["O", 0.657, 0.0912, 0.4124], ["O", 0.0455, 0.3873, 0.047], ["O", 0.3757, 0.9559, 0.0726], ["O", 0.0993, 0.2715, 0.5064], ["Si", 0.3796, 0.8694, 0.7427], ["Si", 0.3817, 0.4046, 0.6546], ["O", 0.2039, 0.638, 0.3213], ["O", 0.1284, 0.4745, 0.4367], ["O", 0.0017, 0.1054, 0.7456], ["Si", 0.1604, 0.3883, 0.5362], ["Si", 0.0993, 0.3914, 0.9249], ["O", 0.7866, 0.0027, 0.035], ["Si", 0.0601, 0.1038, 0.235], ["O", 0.3253, 0.9597, 0.6531], ["N", 0.5373, 0.6475, 0.6492], ["O", 0.8406, 0.2593, 0.6814], ["Si", 0.5398, 0.3156, 0.4923], ["Ge", 0.4006, 0.8691, 0.4172], ["O", 0.695, 0.9864, 0.8176], ["O", 0.7478, 0.3727, 0.9779], ["Ge", 0.7485, 0.1988, 0.3983], ["Si", 0.6566, 0.29, 0.9183], ["Si", 0.0968, 0.1663, 0.8274], ["Si", 0.5663, 0.79, 0.6389], ["O", 0.6537, 0.2861, 0.7783], ["Si", 0.6812, 0.0275, 0.9473], ["N", 0.6955, 0.8442, 0.6273], ["O", 0.2921, 0.3554, 0.5543], ["Si", 0.8987, 0.1359, 0.6575], ["Si", 0.8091, 0.758, 0.6138], ["Si", 0.6961, 0.9803, 0.6808], ["O", 0.3951, 0.5286, 0.2965], ["Si", 0.0502, 0.7476, 0.5921], ["O", 0.0519, 0.682, 0.4691], ["O", 0.039, 0.288, 0.8538], ["O", 0.1878, 0.8796, 0.9997], ["O", 0.6344, 0.7376, 0.3366], ["O", 0.5917, 0.0417, 0.6122], ["O", 0.5765, 0.9715, 0.9964], ["N", 0.407, 0.7566, 0.3099], ["N", 0.5027, 0.4161, 0.5894], ["O", 0.9003, 0.3751, 0.2005], ["O", 0.3726, 0.7359, 0.002], ["O", 0.0797, 0.5102, 0.8618], ["O", 0.1374, 0.8465, 0.6034], ["O", 0.5411, 0.3207, 0.97], ["Si", 0.0706, 0.1401, 0.4939], ["O", 0.3791, 0.3277, 0.7644], ["O", 0.5132, 0.8607, 0.7441], ["Si", 0.2181, 0.9413, 0.5667], ["Si", 0.7215, 0.3241, 0.674], ["O", 0.9874, 0.9794, 0.0039], ["O", 0.9352, 0.0592, 0.2033], ["O", 0.8046, 0.6889, 0.7291], ["O", 0.8251, 0.5553, 0.1052], ["O", 0.6715, 0.2843, 0.5407], ["O", 0.5454, 0.8964, 0.2027], ["O", 0.5061, 0.1237, 0.1368], ["O", 0.0659, 0.2358, 0.207], ["O", 0.1497, 0.0595, 0.5708], ["O", 0.418, 0.3501, 0.1384], ["O", 0.6216, 0.5394, 0.4661], ["O", 0.2307, 0.3631, 0.9252], ["O", 0.8071, 0.0416, 0.6515], ["Si", 0.0602, 0.5307, 0.7264], ["Si", 0.9787, 0.3003, 0.1194], ["O", 0.7862, 0.5291, 0.3165], ["N", 0.4708, 0.1968, 0.4956], ["O", 0.3377, 0.7467, 0.6946], ["N", 0.8306, 0.8071, 0.2019], ["Si", 0.7543, 0.5118, 0.9892], ["O", 0.6787, 0.1621, 0.9529], ["Si", 0.5465, 0.076, 0.4844], ["Si", 0.5966, 0.5258, 0.5989], ["Si", 0.0938, 0.592, 0.3738], ["Ge", 0.7071, 0.6229, 0.3941], ["N", 0.8997, 0.8179, 0.2655], ["O", 0.9434, 0.1352, 0.5299], ["O", 0.9153, 0.1978, 0.0431], ["O", 0.3498, 0.5331, 0.6879], ["Ge", 0.4161, 0.384, 0.2812], ["O", 0.9361, 0.4983, 0.6833], ["O", 0.0816, 0.6586, 0.6924], ["Si", 0.3374, 0.6385, 0.3525], ["Si", 0.1196, 0.9936, 0.023], ["O", 0.3159, 0.3036, 0.3323]]}, "run_times": ["r²SCAN and HSE06 on the channel's crystal in our DFT code (8 atoms): 8 s on 16 vCPUs (Intel Xeon).", "melt, quench and vibrations of the glass with PET-MAD, 6 runs (116 atoms): 2,434 to 2,591 s each on 4 vCPUs (AMD EPYC).", "r²SCAN relaxation of the glass in our DFT code, with no result: 590 s on 16 vCPUs (AMD EPYC).", "r²SCAN relaxation of the glass in our DFT code, 5 runs (116 atoms): 191 to 899 s each on 16 vCPUs (AMD EPYC).", "levels of the glass in our DFT code, once with HSE06 and twice with dielectric-dependent PBE0, 5 runs (116 atoms): 229 to 777 s each on 16 vCPUs (AMD EPYC, Intel Xeon).", "melt and quench of the insulator on the channel with PET-MAD, 10 runs (281 atoms): 717 to 2,177 s each on 16 vCPUs (AMD EPYC, Intel Xeon).", "r²SCAN relaxation of the stack in our DFT code, 10 runs (377 atoms): 164 to 499 s each on 16 vCPUs (AMD EPYC, Intel Xeon)."]}